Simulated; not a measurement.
{"formula": "Eu", "space_group": "Cmme", "property": "sound speeds, the Debye temperature, and rough estimates of the thermal conductivity", "method": {"name": "Christoffel's equation for sound, starting from the crystal as relaxed in r²SCAN+D3", "program": "dft", "run_in": "r²SCAN+D3", "by_quantity": ["Debye temperature, longitudinal speed of sound, transverse speed of sound: r²SCAN+D3, from the elastic constants"], "in_general": "The elastic constants, from strained cells in the ground state's own method, give the speeds and the Debye temperature. Cahill's model gives the conductivity of a glass, and Slack's formula a rough one for the crystal, with no scattering calculated and the anharmonicity guessed from Poisson's ratio. In our test on 51 measured crystals, with r²SCAN's elastic constants, Slack's was typically off by a factor of 2.6, either way. The ground state's own program gives the stresses. Our own scripts fit the elastic constants to them, and apply the published formulas."}, "structure": {"cell": {"a": 4.524, "b": 6.093, "c": 6.073}, "sites": [["Eu", "4g", 0, 0.25, 0.235]], "relaxed_in": "r²SCAN+D3", "starting_structure": "a measured one from the Crystallography Open Database"}, "values": {"longitudinal_sound_speed_of_a_polycrystal_in_km/s": 2.21, "shear_sound_speed_of_a_polycrystal_in_km/s": 1.29, "Debye_mean_of_the_sound_speeds_in_km/s": 1.38, "highest_sound_speed_in_any_direction_in_km/s": 2.57, "lowest_sound_speed_in_any_direction_in_km/s": 0.81, "acoustic_impedance_of_a_polycrystal_in_MRayl": 13.3, "Debye_temperature_from_the_elastic_constants_in_K": 119, "least_lattice_thermal_conductivity_at_300_K_by_Cahill's_model_in_W/(m_K)": 0.22, "lattice_thermal_conductivity_at_300_K_by_Slack's_formula_in_W/(m_K)": null}, "notes_on_the_results": {"notes": ["Sound, from the elastic constants by the DFT code's r²SCAN+D3: in a polycrystal 2.21 km/s lengthwise and 1.29 in shear, from a bulk modulus of 16.0 GPa, a shear modulus of 10.0 GPa and a density of 6.03 g/cm³. Its acoustic impedance is 13.3 MRayl.", "The three waves' speeds in km/s are 1.78, 1.75 and 1.67 along a; 2.35, 1.67 and 1.01 along b; 2.40, 1.75 and 1.01 along c. Over all directions they range from 0.81 to 2.57.", "Debye temperature: 119 K, from a mean speed of 1.38 km/s, which is over the single crystal's directions and weights the slowest waves most.", "Cahill's model gives 0.22 W/(m K) at 300 K for the conductivity that its lattice would have as a glass, which is roughly the least that it could have.", "In r²SCAN+D3 it is a metal, whose electrons carry and scatter heat, so Slack's estimate is left out."]}, "run_times": {"this_calculation": ["r²SCAN+D3 relaxation in a fixed cell for the elastic constants, 7 runs (4 atoms, 2,166 k-points, spin-polarised): from 72 s (1 step) to 4.0 min (3 steps) on 16 vCPUs, summing to 20 min."]}}